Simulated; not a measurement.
{"formula": "NaCdAsO4", "space_group": "Pnma", "property": "band gap", "method": {"name": "HSE06, without phonons or spin–orbit coupling, but for the values that name the coupling", "program": "dft", "known_error": "In our tests on crystals other than halides to which it gave 4 to 6 eV, HSE06 missed 14 measured band gaps by 0.4 eV on average, nearly always too narrow, and 28 edges of absorption by as much, either way."}, "values": {"band_gap_eV": 4.06, "gap_type": "direct", "valence_top_at": "Γ", "conduction_bottom_at": "Γ", "least_direct_gap_eV": 4.06, "band_gap_with_spin_orbit_eV": 4.06}, "structure": {"cell": {"a": 11.174, "b": 6.562, "c": 5.226}, "sites": [["Na", "4a", 0, 0, 0], ["Cd", "4c", 0.2182, 0.25, 0.4889], ["As", "4c", 0.3996, 0.25, 0.9348], ["O", "4c", 0.0402, 0.25, 0.6858], ["O", "4c", 0.3964, 0.25, 0.2559], ["O", "8d", 0.1714, 0.5486, 0.2934]], "relaxed_in": "r²SCAN", "starting_structure": "a measured one from the Crystallography Open Database"}, "ground_state": {"method": "r²SCAN", "program": "dft", "energy_above_hull_meV_per_atom": 0, "band_gap_eV": 2.92, "magnetic_order": "none"}, "notes_on_the_results": {"notes": ["Spin–orbit coupling doesn't change the gap in r²SCAN on this structure, and so is taken not to change HSE06's."]}, "run_times": {"this_property": ["HSE06 single point with band energies (28 atoms, 30 k-points, bands at 6 k-points): 39 s on 16 vCPUs (AMD EPYC).", "r²SCAN+SOC single point with band energies (28 atoms, 24 k-points, with a search for the band edges over many further k-points): 23 s on 16 vCPUs (AMD EPYC).", "Together these used 17 vCPU-minutes.", "Of these, the runs added for a study of the band edges with spin–orbit coupling (methods run: r²SCAN+SOC) used 6.1 vCPU-minutes.", "A calculation may also rest on runs that weren't added for it."]}}